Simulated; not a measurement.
{"formula": "C9H13NO3", "space_group": "P2_1", "property": "Bader charges", "method": {"name": "r²SCAN+rVV10, with Bader's analysis of the density", "program": "our DFT code", "known_error": "In our tests on over 100 crystals, our DFT code's and VASP's mean charges of an element differed by 0.01 e in the median, and by about 0.3 e at most, in perchlorates, where our DFT code's match a calculation with all the electrons."}, "notes": ["Sites are numbered by element in the order of the structure's list, and are given only where an element's atoms differ by 0.05 e or more.", "A Bader charge is not an oxidation state: in a salt it's usually smaller, and in an alloy it also counts how the atoms share the space.", "Our own script averages the atoms' charges, and gives any maximum of the density on a bond between two like atoms of a non-metal or metalloid to those atoms.", "The remaining notes are on the crystal's structure and ground state.", "In a crystal of molecules, the gap in r²SCAN+rVV10 was typically 35 to 45% narrower than by G₀W₀ in our tests."], "values": {"mean_charges_e": {"C": 0.23, "H": 0.22, "O": -1.24, "N": -1.17}, "charges_of_unlike_sites_e": {"C1": -0.07, "C2": 0.55, "C3": 0.64, "C4": -0.05, "C5": 0.29, "C6": 0.49, "C7": 0.29, "C8": -0.05, "C9": -0.03, "H1": 0.02, "H2": 0.06, "H3": 0.52, "H4": 0.64, "H5": 0.52, "H6": 0.06, "H7": 0.06, "H8": 0.63, "H9": 0.07, "H10": 0.07, "H11": 0.04, "H12": 0.06, "H13": 0.06, "O1": -1.27, "O2": -1.22, "O3": -1.22}, "mean_basin_volumes_Å3": {"C": 9.6, "H": 5.2, "O": 15.4, "N": 10.7}}, "structure": {"cell": {"a": 7.756, "b": 6.636, "c": 8.572, "beta": 98.31}, "sites": [["C", "2a", 0.0914, 0, 0.4492], ["C", "2a", 0.135, 0.9845, 0.7441], ["C", "2a", 0.1427, 0.9654, 0.3017], ["C", "2a", 0.1876, 0.926, 0.5873], ["C", "2a", 0.2433, 0.1648, 0.8078], ["C", "2a", 0.2973, 0.8543, 0.2964], ["C", "2a", 0.3165, 0.3739, 0.0464], ["C", "2a", 0.3357, 0.8105, 0.5788], ["C", "2a", 0.39, 0.7747, 0.4333], ["H", "2a", -0.0039, 0.0269, 0.7254], ["H", "2a", 0.0266, 0.5864, 0.5455], ["H", "2a", 0.0761, 0.348, 0.9116], ["H", "2a", 0.0836, 0.7164, 0.8338], ["H", "2a", 0.1397, 0.1402, 0.0238], ["H", "2a", 0.2381, 0.2841, 0.7196], ["H", "2a", 0.2649, 0.4287, 0.1502], ["H", "2a", 0.2653, 0.8501, 0.0669], ["H", "2a", 0.3508, 0.5007, 0.9766], ["H", "2a", 0.3787, 0.1184, 0.8391], ["H", "2a", 0.4083, 0.7463, 0.6846], ["H", "2a", 0.4313, 0.2813, 0.082], ["H", "2a", 0.5048, 0.684, 0.4258], ["O", "2a", 0.0504, 0.0294, 0.1672], ["O", "2a", 0.1663, 0.8314, 0.8608], ["O", "2a", 0.357, 0.8249, 0.1562], ["N", "2a", 0.1821, 0.2511, 0.9501]], "relaxed_in": "r²SCAN+rVV10", "starting_structure": "a measured one from the Crystallography Open Database"}, "ground_state": {"method": "r²SCAN+rVV10", "program": "our DFT code", "energy_above_hull_meV_per_atom": 159, "magnetic_order": "none"}, "notes_on_the_results": {"notes": ["The basins leave out 3% of the cell, where the density is under 0.001 electrons per bohr³."]}, "run_times": {"this_property": ["Our DFT code, r²SCAN+rVV10 single point with Bader charges (52 atoms, 90 k-points): 34 s on 16 vCPUs (AMD EPYC)."]}}